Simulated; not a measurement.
{"film": "amorphous In–Ga–Zn oxide (In:Ga:Zn = 4:1:1)", "defect": "an oxygen vacancy", "method": "Plane-wave PAW DFT in VASP 6.6.1, with the potentials In_d, Ga_d_GW, Zn, O and H, at 450 eV, in a periodic amorphous cell of about 72 metal atoms, made self-consistent at the one k-point (¼, ¼, ¼). Each run begins with a rough one in PBEsol, which in a charged cell gives a BRMIX warning, as it starts from neutral atoms. Every run is a single point at a structure that r²SCAN relaxed in our DFT code, in a cell that a learned potential had quenched. A defect's structure is a minimum from a search about one site. It needn't be the lowest there, nor its charge the stable one. The cell has one defect for about 100 O, and a uniform background cancels any charge. Its O are matched to the perfect film's by the least movement, which also names any vacant site, and a distance from the defect is from the nearest of that site and its H. r²SCAN and LAK are meta-GGAs, and HSE06 is a screened hybrid. A shift is a core electron's binding energy, as XPS sees it, less its element's mean in the perfect cell. An initial-state shift has no hole, and is that of the depth of r²SCAN's 1s level, for the metals too. A shift with the hole comes from the cost in total energy of taking an electron from one atom's O 1s, In 3d, Ga 2p or Zn 2p shell and out of the cell, while the valence electrons relax, without spin, and the atoms and the other core electrons are held. That cost less the 1s level's depth is set against its mean over eight O, or two atoms of that metal, drawn at random from the perfect cell, and the difference is added to the initial-state shift. A defect's cell is aligned with the perfect one on the levels of the half of the atoms that lie furthest from the defect. The atoms described are any hydroxyl's O, the nearest metal to any H on metal and, where electrons are trapped, the nearby metal or pair of metals whose spheres gain most s electrons in r²SCAN. Beside an H, those must also match the metals that hold the electrons in our DFT code. If that leaves no O or no metal, the most changed one is added, which is that within 4 Å whose 1s level the defect moves most, up or down. In, Ga and Zn count as bonded to O within 2.65, 2.35 and 2.5 Å, and to H within 2.45, 2.2 and 2.25, and H to O within 1.3.", "film's_making": "The film is modelled by 7 cubic, periodic and stoichiometric cells of 174 atoms, with no surface and no hydrogen of their own. A learned potential cooled each from a melt, at 10 K/ps from 1,900 to 700 K, at no pressure. 1 more of this film's cells was dropped for beginning to crystallise. r²SCAN relaxed the cells to zero pressure, though a cube keeps a shear stress of about 1 GPa, and aged them: it put a vacancy (neutral, and +2) or a proton at each O, or a hydride beside each metal atom, relaxed, undid that and relaxed again, and kept any form that was over 0.04 eV lower with no O–O or metal–metal bond. A wider search can still find lower ones. A sputtered or ALD film isn't made so, and its structure may differ.", "known_errors": "An initial-state shift can have the wrong sign beside a defect: in our first 450 or so defects, r²SCAN's hole added 0.4 to 1.0 eV at a hydroxyl, and took 0.3 to 1.0 eV from a metal with trapped electrons, 0.2 ± 0.1 from a hydride's metal and 0.1 ± 0.2 from an O beside a vacancy. Beside a charged defect that was alone, with no free carriers, the shifts would be roughly 0.2 eV higher for each positive charge and lower for each negative one, which can be 100% of them, and that isn't added. The few drawn atoms leave the zero of the shifts with a hole unsure by about 0.04 eV, or 8% of a shift of 0.5 eV. In five defects' cells, a cutoff of 600 eV or four k-points moved r²SCAN's shifts by at most 0.01 eV, or 2% of their mean size. Between gases, such shifts were within about 5% of those of PySCF with all electrons, though each metal had only two or three gases. No larger cell was tried, and no second code has repeated a film.", "lab_check": "Against hydroxyls' measured O 1s shifts in eight crystalline hydroxides and oxyhydroxides, r²SCAN's were 14% (0.16 eV) off on average, mostly too small, which passes our bar of 25%. LAK's and HSE06's were 12% off. In amorphous InGaZnO₄, ZnGa₂O₄ and ZnAl₂O₄, seven separations of O 1s from a metal's line, less the same in that metal's own oxide, were 92% (0.23 eV) off in r²SCAN, which misses that bar, though the sources themselves scatter by 0.1 to 0.3 eV. The shifts of metal–metal bonds in GaSe and InSe had the right sign and were 33% too small, but are too few for a test. No shift at a vacancy or a hydride was checked.", "series": "XPS shifts: oxygen vacancies in amorphous In–Ga–Zn oxide (In:Ga:Zn = 4:1:1)", "cell": {"name": "cell 1, site 98", "atoms_with_no_defect": "In48 Ga12 Zn12 O102", "side_Å": 13.16, "film's_density_g/cm³": 6.37}, "charge": "+2", "metals_about_the_vacant_site_in_the_perfect_film": "In4", "atoms_within_4_Å_of_the_defect_or_described_below,_by_their_numbers_in_this_cell,_xyz_in_Å": "the vacant site: 0.00 0.00 0.00; O 105: 1.66 -0.13 1.10; In 0: 1.86 -0.69 -0.84; In 23: -0.04 0.85 2.00; O 149: -1.09 2.11 0.00; O 153: 0.63 -0.06 -2.42; O 111: -2.62 -0.31 0.44; In 29: -0.97 1.50 -2.05; O 123: -0.71 -1.09 2.83; O 116: 1.24 -2.61 -1.33; O 135: -1.65 -2.09 -1.86; O 167: 0.95 2.66 1.77; In 7: -2.26 -1.91 1.63; O 129: -1.97 1.42 2.73; In 35: -0.04 -2.09 -3.07; In 21: -3.13 1.80 1.01; In 39: -3.40 -0.83 -1.37; O 168: -1.17 -3.52 0.95; O 154: -2.69 0.59 -2.67; O 172: 0.55 2.80 -2.62", "about_this_form": ["The film doesn't go back once this defect is undone, so its changes include a lasting rearrangement."], "atoms": [{"line": "O 1s of atom 105", "is": "the most changed O within 4 Å", "neighbours_(and_how_many_O_each_metal_has)": "In at 2.03 Å (4 O), In at 2.14 Å (4 O), In at 2.17 Å (6 O)", "from_the_defect_Å": 2.0, "in_the_perfect_film": "In at 2.06 Å (5 O), In at 2.09 Å (5 O), In at 2.11 Å (5 O)", "moved_from_there_Å": 0.65, "initial-state_shift_in_r²SCAN_eV": 0.32, "of_which_the_change_from_the_perfect_film_eV": 0.77, "shift_with_the_hole_eV": {"r²SCAN": 0.19, "LAK": 0.22, "HSE06": 0.24}}, {"line": "In 3d of atom 39", "is": "the most changed metal within 4 Å", "neighbours": "O at 2.04, 2.05, 2.09, 2.13 and 2.21 Å; nearest metal Ga at 2.99 Å", "from_the_defect_Å": 3.76, "in_the_perfect_film": "O at 2.02, 2.04, 2.05 and 2.12 Å; nearest metal In at 3.15 Å", "moved_from_there_Å": 0.56, "initial-state_shift_in_r²SCAN_eV": -0.69, "of_which_the_change_from_the_perfect_film_eV": -0.65, "shift_with_the_hole_eV": {"r²SCAN": -0.64, "LAK": -0.68, "HSE06": -0.66}}], "other_atoms_within_4_Å": {"columns": "the atom (and its neighbours), its distance from the defect in Å, its initial-state shift in r²SCAN, and the change in that from the perfect film, in eV", "rows": ["In 0 (4 O, was 5 O) 2.16 0.29 0.23", "In 23 (6 O, was 5 O) 2.18 -0.05 0.09", "O 149 (In4) 2.38 -0.25 0.21", "O 153 (In3Ga) 2.50 0.45 0.29", "O 111 (In3) 2.68 -0.31 -0.10", "In 29 (6 O, was 5 O) 2.72 0.00 0.03", "O 123 (In4) 3.11 0.47 -0.25", "O 116 (In3) 3.18 0.04 -0.04", "O 135 (In2Ga) 3.25 -0.35 -0.51", "O 167 (In4) 3.33 -0.49 -0.28", "In 7 (4 O, was 5 O) 3.38 0.62 0.27", "O 129 (In3) 3.66 -0.50 -0.06", "In 35 (5 O) 3.71 0.31 -0.22", "In 21 (6 O) 3.75 -0.62 -0.04", "O 168 (In2Ga) 3.83 0.42 0.01", "O 154 (In3) 3.84 -0.53 -0.34", "O 172 (In2Ga) 3.87 -0.36 -0.12"]}, "initial-state_shifts_in_r²SCAN_of_the_cell's_101_O": {"mean_change_from_the_perfect_film_of_the_12_within_4_Å_eV": -0.03, "greatest_eV": {"here": 0.88, "at_the_same_sites_in_the_perfect_film": 0.9}, "number_over_+0.8_eV": {"here": 1, "at_the_same_sites_in_the_perfect_film": 1}}, "rough_addition_to_the_shifts_beside_the_defect_if_it_were_alone,_with_no_background_or_free_carriers,_as_a_point_charge_in_the_film's_calculated_static_permittivity_eV": 0.36, "mean_seconds_for_one_hole_on_16_vCPUs,_with_the_last_two_starting_from_r²SCAN's_orbitals": {"the start in PBEsol": 204, "r²SCAN": 333, "LAK": 442, "HSE06": 2278}, "run_times": ["r²SCAN ground state, with core levels and field gradients, in VASP, 2 runs (173 to 174 atoms): 475 to 580 s each on 16 vCPUs (Intel Xeon).", "single points with a core hole in r²SCAN, then LAK, then HSE06, in VASP, 2 runs (173 atoms): 2,982 to 3,534 s each on 16 vCPUs (AMD EPYC).", "LAK ground state, with core levels and field gradients, in VASP (173 atoms): 790 s on 16 vCPUs (AMD EPYC).", "HSE06 ground state, with core levels and field gradients, in VASP (173 atoms): 3,648 s on 16 vCPUs (AMD EPYC)."]}